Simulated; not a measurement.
{"fragment": "CH3CH2I", "formula": "C2H5I", "face": "Co(0001)", "about": "Part of a network of reactions for the thermal atomic layer deposition of Co on itself. The slab was cut from the crystal at rev-vdW-DF2's lattice (a = 2.478, c = 4.003 Å), and is 6.0 Å thick, with its lowest 50% of atoms held. It's a magnet in rev-vdW-DF2, with up to 1.7 μB on an atom, and the learned potentials that proposed its structures take no spin. In rev-vdW-DF2's tests of this slab with Cl, CO and an adatom, a finer k-mesh than the energies' moved an energy of adsorption by up to 0.02 eV (1.2%), a wider cell (where the site was the same) by 0.01 eV (0.7%), and more held layers by 0.02 eV (0.9%), where the percentages are of those energies' mean size. r²SCAN+rVV10 makes the clean slab a stronger magnet than rev-vdW-DF2 does (1.80 μB an atom against 1.67), and can stand apart on it: counted from CH₄ and H₂, it puts a C atom 0.67 eV higher, against at most 0.13 on the pure metals without spin.", "method": "Plane-wave PAW DFT. rev-vdW-DF2 made the structures and vibrations, from starts that learned potentials proposed, and r²SCAN+rVV10, optB88-vdW and RPBE are single points on those structures. optB88-vdW is close kin to rev-vdW-DF2, so their agreement shows little, and RPBE has no dispersion, so it binds large fragments too weakly. A star marks what is adsorbed. Each fragment is alone in its cell on a clean face, where a film that grows is crowded and rough. Energies are electronic, with no zero-point energy unless they say so. The slab is Co64, with its lowest 32 atoms held, in a cell of 0.85 nm² by 25 Å, with a dipole correction. Its k-mesh is 2×2 shifted for structures and 3×3 shifted for energies, which are extrapolated from a Gaussian smearing of 0.2 eV. Each energy had a search for lower electronic states. rev-vdW-DF2's also tested for a magnet, and the other methods have spin only where it found one. Free molecules and solids were relaxed in rev-vdW-DF2 too, in cells and meshes of their own, and each method has one cutoff for them and the slab. Atoms count as bonded within 1.22 times the sum of their covalent radii plus 0.1 Å, and hollows of different stacking aren't told apart. Wavenumbers are with the slab held still, so by the reduced mass the stretch of a bond to one of its atoms is too low, by up to about half where that atom is much the lighter.", "search": "The learned potential PET-MAD relaxed 112 starts, which were made by docking it at random sites. It then tried 64 changes to the lowest. Another learned potential relaxed 144 more starts. DFT relaxed 5 of the proposed structures.", "known_errors": ["Against 9 binding energies of H, O and small molecules on Ru, Rh and Ir, derived from measurements, the mean absolute error was 0.33 eV (29% of the mean size) in rev-vdW-DF2, 0.49 (43%) in r²SCAN+rVV10, 0.33 (29%) in optB88-vdW and 0.29 (25%) in RPBE. In rev-vdW-DF2, all of them were too strong. RPBE's error is mostly that of NH₃ and two alkanes, which it binds too weakly or not at all. In rev-vdW-DF2, 7 differences between them of over 0.2 eV (0.61 on average) were 25% off, and 100% had the right sign. So rev-vdW-DF2 missed our pass mark (0.2 eV and 25%, with differences under 50% off and 85% right in sign). Trends between faces are barely tested. No measured case had a halogen, a precursor or a large ligand, or was on Mo or a compound.", "A random 75 early fragments were searched again, about three times as hard and from another seed. In rev-vdW-DF2 that found a state over 0.1 eV lower (3% of a mean formation energy) in 6 of them, by at most 0.8 eV. The larger ones among them had had about 50 to 65 starts on PET-MAD, where later ones have 112."], "first_starts_that_became_something_else_on_PET-MAD": {"C2H5* + I*": 4, "C2H4* + H* + I*": 1}, "adsorption_energy_eV": {"reaction": "CH3CH2I(g) → CH3CH2I*", "rev-vdW-DF2": -1.07, "r²SCAN+rVV10": -1.2, "optB88-vdW": -1.07, "RPBE": -0.15, "range": "1.05 eV, 120% of their mean size (0.13 eV without RPBE)", "signs": "agree"}, "formation_energy_eV": {"reaction": "2 CH4(g) + HI(g) → CH3CH2I* + 2 H2(g)", "rev-vdW-DF2": 0.16, "r²SCAN+rVV10": 0.18, "optB88-vdW": 0.14, "RPBE": 1.32, "range": "1.18 eV, 262% of their mean size (0.04 eV without RPBE)", "signs": "agree"}, "desorption": {"about": "Whole, by detailed balance with an ideal gas, assuming that every collision sticks with no barrier, on 15 sites a nm². It may react sooner. The adsorbate's atoms vibrate harmonically on a rigid slab, with imaginary modes and those under 50 cm⁻¹ raised to that, which understates the entropy of what is loosely bound.", "°C": [200, 300, 400], "rev-vdW-DF2_zero_point_change_on_adsorbing_eV": -0.01, "free_energy_of_adsorption_at_10_Pa_eV": {"rev-vdW-DF2": [0.14, 0.38, 0.62], "r²SCAN+rVV10": [0.0, 0.25, 0.49], "optB88-vdW": [0.14, 0.38, 0.62]}, "log10_rate_constant_per_s": {"rev-vdW-DF2": [5.3, 7.2, 8.4], "r²SCAN+rVV10": [3.9, 5.9, 7.4], "optB88-vdW": [5.3, 7.1, 8.4], "range": [1.4, 1.3, 1.0]}, "unbound_at_this_structure_or_too_weakly_bound_for_a_rate_in": ["RPBE"]}, "in_rev-vdW-DF2": {"bonded": "I to 2 Co", "bonds_to_the_slab_Å": {"I8–Co(s)": [2.61, 2.63]}, "own_bonds_Å": {"C1–H2": 1.1, "C1–H3": 1.1, "C1–H4": 1.1, "C1–C5": 1.5, "C5–H6": 1.1, "C5–H7": 1.1, "C5–I8": 2.27}, "bader_charge_e": 0.07, "bader_charges_e": {"C1": 0.03, "H2": 0.01, "H3": 0.02, "H4": 0.02, "C5": -0.13, "H6": 0.03, "H7": 0.05, "I8": 0.05}, "work_function_eV": {"clean": 5.21, "with_it": 4.0}, "d_band_centre_of_the_bonded_atoms_when_clean_eV": -1.39, "moment_of_the_cell_μB": {"clean": 106.89, "with_it": 106.43}, "largest_move_of_a_slab_atom_Å": 0.06, "wavenumbers_cm-1": "38 45 53 85 92 106 219 238 376 709 903 926 1029 1131 1195 1354 1406 1421 1425 2906 2952 2961 3007 3045", "structure_Å": "C1 0.00 0.00 3.67; H2 0.87 -0.06 4.33; H3 -0.83 -0.55 4.14; H4 0.24 -0.52 2.73; C5 -0.43 1.42 3.42; H6 -0.59 2.02 4.32; H7 -1.27 1.52 2.72; I8 1.21 2.57 2.35; Co(s) 1.67 1.42 0.06; Co(s) 0.41 3.60 0.06"}, "run_times": ["a search for a fragment's poses with the learned potential PET-MAD (72 atoms): 585 s on 16 vCPUs (AMD EPYC).", "relaxations with a learned potential, and not DFT (72 atoms): 21 s on one shared H100.", "rev-vdW-DF2 relaxation of a slab, 6 runs (64 to 72 atoms): 82 to 1,147 s each on 16 vCPUs (AMD EPYC, Intel Xeon).", "rev-vdW-DF2 single point on a slab, with a search for lower electronic states, 3 runs (64 to 72 atoms): 125 to 431 s each on 16 vCPUs (AMD EPYC, Intel Xeon).", "r²SCAN+rVV10 single point on a slab, with a search for lower electronic states, 2 runs (64 to 72 atoms): 301 to 480 s each on 16 vCPUs (AMD EPYC).", "optB88-vdW single point on a slab, with a search for lower electronic states, 2 runs (64 to 72 atoms): 136 to 198 s each on 16 vCPUs (AMD EPYC).", "RPBE single point on a slab, with a search for lower electronic states, 2 runs (64 to 72 atoms): 103 to 130 s each on 16 vCPUs (AMD EPYC).", "rev-vdW-DF2 force constants of an adsorbate by finite differences in the DFT code, 2 runs (72 atoms): 587 to 707 s each on 16 vCPUs (Intel Xeon)."]}